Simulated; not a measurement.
{"formula": "Tl5ICl4", "space_group": "C2/m", "property": "orbital make-up of the electronic states", "method": {"name": "r²SCAN+rVV10, with Löwdin's projections of the states", "program": "our DFT code", "known_error": "In our tests on 61 crystals, our DFT code and VASP agreed within 0.05 eV on a centre and 1 point on a share nine times in ten, but another choice of orbitals often changes a share by 10 to 60% of itself, and typically moves a centre by 0.1 eV, or by 0.3 for an early metal's d and 0.7 for a metal's p."}, "notes": ["Our DFT code projects the states on free atoms' orbitals, made orthogonal by Löwdin's method, and our own script averages over energy, so counts and shares are approximate.", "A shell's centre is the mean energy of the middle 80% of its filled states, over all its element's atoms, and its marks are the means around their 10% and 90% points. Its count includes its share of the bonds, so a formally empty shell has one too.", "Energies are from the valence-band top, and states are counted down to −17 eV. A shell may have gaps between its marks, so its centre is a mean and needn't be a level. Weight in a distant band can pull a mark far out, and the centre too.", "The shares of the highest filled and the lowest empty state are means over any states that are degenerate with them. Those within 0.3 eV can differ, since a flatter band nearby can outweigh that state.", "The rest of the states lies in shells that aren't named, such as most elements' outer s, or in no orbital, as between the atoms.", "These states are calculated without spin–orbit coupling, which would split I 5p and Tl 6p.", "The remaining notes are on the crystal's structure and ground state.", "Without spin–orbit coupling, the gap in r²SCAN+rVV10 of a halide of Tl or Pb is typically about 10% too narrow.", "With spin–orbit coupling a gap in r²SCAN+rVV10 is usually too narrow, so it needn't be nearer the real one than the gap without."], "structure": {"cell": {"a": 14.816, "b": 4.636, "c": 11.1, "beta": 118.72}, "sites": [["Tl", "2a", 0, 0, 0], ["Tl", "4i", 0.2045, 0, 0.8266], ["Tl", "4i", 0.378, 0, 0.6041], ["I", "2c", 0, 0, 0.5], ["Cl", "4i", 0.2087, 0, 0.2797], ["Cl", "4i", 0.4206, 0, 0.1216]], "relaxed_in": "r²SCAN+rVV10", "starting_structure": "a calculated one from the Alexandria database"}, "values": {"filled_shells": {"Tl 6s": {"electrons_per_atom": 1.9, "centre_eV": -3.74, "lower_mark_eV": -5.2, "upper_mark_eV": -0.7}, "Tl 6p": {"electrons_per_atom": 0.8, "centre_eV": null, "lower_mark_eV": null, "upper_mark_eV": -1.2}, "I 5p": {"electrons_per_atom": 5.2, "centre_eV": -1.43, "lower_mark_eV": -3.5, "upper_mark_eV": -0.6}, "Cl 3p": {"electrons_per_atom": 5.4, "centre_eV": -2.3, "lower_mark_eV": -4.1, "upper_mark_eV": -1.0}}, "shares_within_0.3_eV_of_the_valence_band_top_percent": {"Cl 3p": 40, "Tl 6s": 34, "I 5p": 21, "Tl 6p": 4, "the rest": 1}, "shares_within_0.3_eV_of_the_conduction_band_bottom_percent": {"Tl 6p": 81, "Cl 3p": 2, "Tl 6s": 2, "I 5p": 1, "the rest": 15}, "shares_of_the_highest_filled_state_percent": {"Cl 3p": 40, "Tl 6s": 36, "I 5p": 21, "Tl 6p": 2, "the rest": 1}, "shares_of_the_lowest_empty_state_percent": {"Tl 6p": 83, "Tl 6s": 1, "the rest": 15}}, "ground_state": {"method": "r²SCAN+rVV10", "program": "our DFT code", "energy_above_hull_meV_per_atom": 37, "magnetic_order": "none"}, "notes_on_the_results": {"notes": ["Part of Tl 6p lies far down, among the s bands, which pull its lower mark down to −14.4 eV, and can pull its centre too, which comes out at −4.40 eV, so neither is given as a value."]}, "run_times": {"this_property": ["Our DFT code, r²SCAN+rVV10 single point with density of states (10 atoms, 6×6×6 k-mesh, 13×13×13 k-mesh for the density of states): 93 s on 16 vCPUs (Intel Xeon)."]}}